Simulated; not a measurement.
{"material": "amorphous B₃₈Y₃₄Si₂₈ oxynitride with 42% N", "family": "silicate glasses and oxynitrides", "design": {"base": "B", "second": "Si", "second_percent": 28, "third": "Y", "third_percent": 34, "fourth": null, "fourth_percent": 0, "nitrogen": 42}, "nominal_atomic_percent": {"B": 16.13, "N": 24.17, "O": 33.38, "Si": 11.89, "Y": 14.44}, "method": "One cell of this glass, which learned potentials quenched from the melt and DFT then relaxed. One cell's values scatter about the glass's. Springs kept the hot anions from pairing. So fast a quench leaves more disorder than a real glass has, and the composition may really crystallise or unmix. VASP then calculated the cells in r²SCAN+rVV10 at one k-point, without spin. A cell counts as relaxed if no force is over 0.15 eV/Å. A learned potential proposes how the ions follow a strain or a field, and directions in which it slides are pinned. That can leave one cell's modulus a fifth too high. The moduli are Voigt's averages, an upper bound. Neighbours are counted within 1.32 times the cation's usual distance to its three nearest anions, and their means are over the cations. The mean bond length averages each kind of bond's median. The formation energy is from the elements' crystals and molecules, whose runs had their own cutoff and k-meshes, with no correction. The electrons' responses are plain r²SCAN's. The spectrum is of independent electrons on a finer mesh, with the empty bands raised by HSE06's shift. Tauc's line is fitted where α is 30,000 to 200,000 per cm, and no gap is given where it ends well below the cells' lowest transitions. The index is at 633 nm, from ε∞ in a finite field, with that spectrum's dispersion.", "check_against_measurements": {"summary": "Against measurements on dense films and bulk glasses of oxides and oxynitrides, this method's mean error, and its root-mean-square error in a change, were: density 1% low and 5% (45 cases); Young's modulus 18% low and 21% (29 cases); index 1% high and 3% (34 cases); dielectric constant κ 3% low and 37% (76 cases); Tauc gap 13% low and 23% (31 cases, and 1 with no value). Over amorphous materials of all sorts, they were 1% high and 2% for 50 bond lengths, and 1% high and 13% for 53 coordination numbers. No formation energy or thermal conductivity was compared.", "properties": {"density": {"bar": "met", "least_change_taken_as_resolved": "12%"}, "Young's modulus": {"bar": "missed, with an error in a change of 21% (23% among films), against a bar of 11% and 64% for predicting no change", "least_change_taken_as_resolved": "26%"}, "refractive index": {"bar": "missed, with an error in a change of 4.1% among films, against a bar of 3.5% and 19% for predicting no change", "least_change_taken_as_resolved": "7%"}, "dielectric constant κ": {"bar": "missed, with an error in a change of 37% (45% among films), against a bar of 15% and 90% for predicting no change", "least_change_taken_as_resolved": "57%"}, "Tauc gap": {"bar": "missed, with an error in a change of 23%, against a bar of 9% and 39% for predicting no change", "least_change_taken_as_resolved": "26%"}, "mean bond length": {"bar": "missed, with an error in a change of 2.7% among films, against a bar of 2% and 22% for predicting no change", "least_change_taken_as_resolved": "4%"}, "mean coordination number": {"bar": "missed, with an error in a change of 13% (15% among films), against a bar of 10% and 69% for predicting no change", "least_change_taken_as_resolved": "17%"}}}, "caution": "Some of these results are doubtful; see the notes after them.", "atoms_in_the_cell": {"B": 16, "N": 24, "O": 33, "Si": 12, "Y": 14}, "density_g_per_cm3": 3.714, "youngs_modulus_gpa": 124.863, "mean_coordination": 4.5, "mean_bond_length_angstrom": 1.971, "formation_energy_ev_per_atom": -2.341, "static_dielectric_constant": 10.948, "refractive_index": 1.931, "tauc_gap_ev": 4.454, "bulk_modulus_gpa": 102.103, "shear_modulus_gpa": 48.166, "electronic_dielectric_constant": 3.617, "hse06_gap_between_levels_at_gamma_ev": 4.096, "failures": [], "structure_from_the_learned_potential": {"cubic_cell_side_angstrom": 10.541, "positions_angstrom": {"B": [[5.723, 5.009, 6.082], [1.914, 8.152, 6.822], [0.722, 0.759, 3.656], [5.946, 8.793, 4.104], [0.868, 5.867, 4.581], [2.313, 2.158, 7.286], [3.452, 2.868, 9.288], [2.256, 5.952, 2.827], [2.874, 0.976, 5.008], [9.756, 2.463, 2.64], [1.286, 3.26, 5.415], [5.25, 10.144, 5.711], [7.294, 1.132, 6.692], [5.307, 2.543, 3.143], [7.245, 4.88, 7.955], [6.018, 9.836, 9.868]], "N": [[6.601, 1.977, 7.587], [1.517, 6.87, 3.67], [5.666, 3.663, 2.001], [5.118, 9.097, 2.95], [3.559, 2.781, 0.059], [7.41, 8.73, 4.151], [4.756, 1.44, 2.146], [4.301, 4.917, 5.914], [1.759, 4.585, 4.93], [4.856, 9.538, 9.15], [2.322, 2.174, 5.777], [3.344, 2.944, 7.96], [5.261, 8.688, 5.387], [3.666, 5.642, 3.163], [10.098, 6.118, 5.064], [8.508, 4.733, 7.424], [0.514, 2.044, 3.002], [6.663, 10.492, 6.085], [7.381, 7.952, 7.329], [10.194, 10.464, 4.062], [2.19, 0.404, 3.863], [1.231, 1.55, 7.966], [9.062, 8.722, 1.43], [4.122, 0.438, 5.546]], "O": [[1.644, 5.095, 1.913], [6.324, 6.123, 2.772], [8.791, 1.629, 1.985], [6.588, 7.531, 9.903], [3.124, 7.557, 6.438], [9.211, 3.715, 2.923], [4.7, 5.811, 0.729], [0.589, 5.028, 7.893], [6.577, 4.349, 5.285], [3.192, 7.825, 0.077], [6.141, 2.051, 10.331], [0.018, 3.034, 5.844], [0.419, 6.835, 0.443], [8.524, 2.333, 9.68], [4.082, 3.107, 3.906], [9.238, 8.939, 6.001], [3.469, 10.168, 0.956], [8.523, 1.416, 6.109], [2.185, 9.845, 9.204], [7.361, 9.881, 9.349], [1.225, 7.499, 7.758], [10.095, 10.359, 8.764], [9.15, 7.745, 9.37], [6.844, 4.245, 9.195], [10.413, 4.186, 0.06], [2.291, 5.361, 10.029], [6.102, 10.022, 0.735], [1.523, 9.208, 6.056], [6.277, 2.043, 4.02], [4.136, 6.259, 8.728], [8.463, 6.183, 0.925], [0.767, 0.919, 0.196], [6.162, 5.532, 7.312]], "Si": [[7.019, 2.593, 9.054], [4.873, 10.313, 1.842], [0.96, 5.308, 0.449], [5.085, 5.289, 2.229], [3.61, 6.321, 10.218], [7.643, 8.258, 8.945], [7.577, 8.913, 5.94], [3.481, 4.57, 4.484], [1.0, 0.413, 9.196], [5.04, 2.553, 0.856], [9.457, 7.403, 0.461], [3.442, 9.331, 10.051]], "Y": [[9.873, 8.219, 3.814], [8.774, 4.255, 5.126], [10.112, 3.328, 8.301], [9.763, 6.705, 7.281], [4.964, 2.52, 6.03], [2.555, 5.494, 7.428], [2.271, 1.617, 1.747], [3.109, 8.713, 4.434], [6.856, 7.804, 1.604], [5.136, 7.736, 7.549], [9.09, 0.215, 0.227], [10.502, 0.246, 6.348], [7.955, 0.591, 3.961], [8.238, 4.05, 0.953]]}}, "structure_relaxed_by_dft": {"cubic_cell_side_angstrom": 10.54, "positions_angstrom": {"B": [[5.707, 5.009, 6.103], [1.903, 8.15, 6.822], [0.72, 0.77, 3.628], [5.951, 8.777, 4.088], [0.862, 5.866, 4.571], [2.323, 2.153, 7.293], [3.459, 2.876, 9.291], [2.266, 5.959, 2.828], [2.864, 0.978, 4.996], [9.746, 2.471, 2.634], [1.284, 3.255, 5.4], [5.25, 10.142, 5.725], [7.298, 1.127, 6.714], [5.308, 2.542, 3.145], [7.243, 4.889, 7.969], [6.017, 9.828, 9.859]], "N": [[6.595, 1.981, 7.594], [1.524, 6.878, 3.671], [5.669, 3.669, 2.003], [5.114, 9.092, 2.942], [3.562, 2.798, 0.068], [7.417, 8.729, 4.136], [4.766, 1.438, 2.146], [4.292, 4.924, 5.913], [1.754, 4.576, 4.912], [4.849, 9.533, 9.15], [2.322, 2.172, 5.779], [3.351, 2.952, 7.959], [5.282, 8.683, 5.385], [3.675, 5.641, 3.162], [10.092, 6.116, 5.071], [8.506, 4.743, 7.433], [0.513, 2.058, 2.974], [6.661, 10.493, 6.101], [7.391, 7.942, 7.314], [10.184, 10.482, 4.043], [2.186, 0.411, 3.843], [1.247, 1.541, 7.973], [9.062, 8.724, 1.426], [4.113, 0.425, 5.541]], "O": [[1.651, 5.102, 1.916], [6.337, 6.125, 2.794], [8.778, 1.639, 1.979], [6.588, 7.52, 9.888], [3.125, 7.573, 6.445], [9.191, 3.713, 2.938], [4.72, 5.827, 0.732], [0.581, 5.016, 7.888], [6.561, 4.306, 5.335], [3.189, 7.825, 0.097], [6.151, 2.046, 10.34], [0.015, 3.032, 5.845], [0.426, 6.835, 0.437], [8.528, 2.331, 9.681], [4.083, 3.107, 3.906], [9.228, 8.965, 5.993], [3.47, 10.18, 0.945], [8.531, 1.414, 6.135], [2.167, 9.818, 9.202], [7.363, 9.869, 9.337], [1.221, 7.491, 7.763], [10.081, 10.362, 8.76], [9.153, 7.738, 9.369], [6.847, 4.243, 9.212], [10.411, 4.179, 0.07], [2.295, 5.354, 10.03], [6.105, 10.014, 0.733], [1.498, 9.191, 6.04], [6.28, 2.042, 4.027], [4.129, 6.27, 8.731], [8.468, 6.175, 0.914], [0.773, 0.913, 0.197], [6.151, 5.534, 7.331]], "Si": [[7.021, 2.59, 9.059], [4.875, 10.313, 1.841], [0.964, 5.304, 0.454], [5.096, 5.292, 2.235], [3.613, 6.321, 10.226], [7.65, 8.249, 8.929], [7.566, 8.908, 5.926], [3.478, 4.57, 4.48], [0.998, 0.403, 9.191], [5.044, 2.558, 0.859], [9.462, 7.405, 0.46], [3.436, 9.328, 10.049]], "Y": [[9.893, 8.24, 3.811], [8.764, 4.254, 5.139], [10.11, 3.311, 8.294], [9.76, 6.701, 7.272], [4.968, 2.514, 6.024], [2.547, 5.496, 7.435], [2.273, 1.626, 1.73], [3.119, 8.735, 4.443], [6.862, 7.792, 1.598], [5.141, 7.721, 7.543], [9.083, 0.217, 0.227], [10.504, 0.257, 6.328], [7.955, 0.6, 3.967], [8.227, 4.044, 0.951]]}}, "notes_on_the_results": {"known_limit": "Over the 6 cells of amorphous B₃₈Y₃₄Si₂₈ oxynitride with 42% N, 6 of the 96 B atoms have only two neighbours. The learned potential's fast quench often leaves such atoms, so boron's coordination here, and the properties that depend on it, needn't be a real glass's."}, "run_times": ["melt and quench on the learned potential PET-MAD-S 1.6 (with VASP's single points, to correct its pressure), 6 runs (99 to 101 atoms): 5,501 to 7,588 s each on 4 vCPUs (AMD EPYC).", "r²SCAN+rVV10 relaxation in VASP, 6 runs (99 to 101 atoms): 260 to 1,646 s each on 16 vCPUs (AMD EPYC, Intel Xeon).", "r²SCAN response to a field in VASP, 4 runs (99 to 101 atoms): 1,123 to 1,702 s each on 16 vCPUs (AMD EPYC, Intel Xeon).", "r²SCAN+rVV10 force constants in VASP, 4 runs (99 to 101 atoms): 489 to 1,833 s each on 16 vCPUs (AMD EPYC).", "r²SCAN+rVV10 elastic constants in VASP, 5 runs (99 to 101 atoms): 665 to 1,245 s each on 16 vCPUs (AMD EPYC, Intel Xeon).", "HSE06 levels in VASP, 4 runs (99 to 101 atoms): 185 to 298 s each on 16 vCPUs (AMD EPYC).", "r²SCAN optical spectrum in VASP, 4 runs (99 to 101 atoms): 473 to 630 s each on 16 vCPUs (AMD EPYC, Intel Xeon).", "r²SCAN+rVV10 elastic constants in VASP, with no result: 891 s on 16 vCPUs (AMD EPYC)."]}